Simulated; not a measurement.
{"formula": "Cd7P10", "space_group": "Fdd2", "property": "spin–orbit splittings at the band edges", "method": {"name": "r²SCAN with spin–orbit coupling", "program": "dft", "known_error": "In our tests on 11 semiconductors with no atom heavier than tellurium, r²SCAN's split-off energies were typically 5% under the measured ones (in Carrier and Wei, arXiv:cond-mat/0403409), while its gaps are usually too narrow, and its spin splittings have had only one test against measurement (Sakano et al., arXiv:1205.3005)."}, "notes": ["The bands, and so the gap, were made self-consistent with spin–orbit coupling, with no atom moved.", "Coordinates of k are in the reciprocal axes of the conventional cell.", "The remaining notes are on the crystal's structure and ground state.", "The gap in r²SCAN is typically 20 to 30% too narrow, by our tests."], "structure": {"cell": {"a": 23.102, "b": 27.709, "c": 4.645}, "sites": [["Cd", "8a", 0, 0, 0], ["Cd", "16b", 0.0029, 0.201, 0.4763], ["Cd", "16b", 0.117, 0.2879, 0.6587], ["Cd", "16b", 0.1192, 0.4184, 0.2796], ["P", "16b", 0.0338, 0.1339, 0.8369], ["P", "16b", 0.0367, 0.0642, 0.6321], ["P", "16b", 0.0417, 0.4365, 0.8641], ["P", "16b", 0.0445, 0.3701, 0.6096], ["P", "16b", 0.0822, 0.2484, 0.1998]], "relaxed_in": "r²SCAN", "starting_structure": "a measured one from the Crystallography Open Database"}, "values": {"r²SCAN_gap_without_the_coupling_eV": 1.39, "r²SCAN_gap_with_the_coupling_eV": 1.39, "valence_top_at": "Γ", "conduction_bottom_at": "near k = (0.62, 0, 0)", "valence_spin_splitting_meV": 0, "valence_spin_splitting_coefficient_α_eV_Å": "under 0.05", "conduction_spin_splitting_meV": 6}, "ground_state": {"method": "r²SCAN", "program": "dft", "energy_above_hull_meV_per_atom": 21, "magnetic_order": "none"}, "notes_on_the_results": {"notes": ["Without the coupling, neither edge is a threefold level that lies clear of the other bands, so no split-off energy is given.", "Spins at the valence edge: the band's two branches lie within 1 meV of each other. Near Γ they have no splitting that is linear in k, or one with a coefficient under 0.05 eV Å. The fit gives about 0.024, which is too small to be resolved here.", "Spins at the conduction edge: the band's two branches lie 6.4 meV apart. The edge lies 0.102 Å⁻¹ from the zone-boundary point k = (1, 0, 0), where time reversal makes them meet, and 56 meV lower than the band there. That is more than the splitting, so the edge has been moved by something else, and no linear coefficient describes it."]}, "run_times": {"this_property": ["r²SCAN+SOC single point with band energies (34 atoms, 12 k-points, with a search for the band edges over many further k-points): 4.0 min on 16 vCPUs (AMD EPYC)."]}}